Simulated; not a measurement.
{"formula": "BaPt2Al9", "space_group": "I4_1/amd", "property": "relaxed structure and formation energy", "method": {"name": "r²SCAN", "program": "dft", "known_error": "On alloys and other crystals with few anions or none in our tests, it missed measured formation enthalpies by 0.05 eV per atom and volumes by 1.5% on average. Its competing phases and elements may have used any of our builds. Put on one zero, their energies agreed within 0.13 meV per atom in nine of ten, but about one magnetic run in fifty ended in another state."}, "notes": ["A learned potential took the relaxation's first steps, and DFT finished it. No distortion of lower symmetry was looked for, except any that an order of spins or orbitals brings, so the crystal may be unstable against one.", "The values with spin–orbit coupling rest on a further run, with no atom moved. All the others leave it out.", "The hull is built from a list of measured and predicted phases of these elements, in the same method. Most of those were relaxed by a learned potential and then loosely by DFT, which in a few left the potential's cell as it was.", "In our tests the cohesive energies of 22 transition metals missed by 0.4 eV per atom on average, and a compound carries its elements' errors in proportion.", "The states at the Fermi level are averaged over about 0.1 eV.", "A label such as Al1 counts that element's sites, in the structure's order.", "The formation energy is relative to bcc Ba, fcc Pt and fcc Al."], "structure": {"origin_choice": 2, "cell": {"a": 10.737, "c": 7.376}, "sites": [["Ba", "4a", 0, 0.75, 0.125], ["Pt", "8d", 0, 0, 0.5], ["Al", "4b", 0, 0.25, 0.375], ["Al", "32i", 0.1234, 0.0472, 0.1887]], "relaxed_in": "r²SCAN", "before_relaxation": {"source": "a calculated one from the Alexandria database", "space_group": "I4_1/amd", "origin_choice": 2, "cell": {"a": 10.778, "c": 7.464}, "sites": [["Ba", "4a", 0, 0.75, 0.125], ["Pt", "8d", 0, 0, 0.5], ["Al", "4b", 0, 0.25, 0.375], ["Al", "32i", 0.123, 0.047, 0.1869]]}}, "values": {"formation_energy_eV_per_atom": -0.547, "energy_above_hull_meV_per_atom": 57, "cohesive_energy_eV_per_atom": 4.36, "band_gap_eV": 0.0, "states_at_fermi_level_per_eV_per_atom": 0.34, "unenhanced_sommerfeld_coefficient_mJ_per_K2_per_mol_of_atoms": 0.79, "density_g_per_cm3": 6.02, "volume_Å3_per_atom": 17.71, "magnetic_order": "none", "formation_energy_with_spin_orbit_eV_per_atom": -0.542, "band_gap_with_spin_orbit_eV": 0.0, "states_at_fermi_level_with_spin_orbit_per_eV_per_atom": 0.33, "dimensions_of_bonding": 3, "is_polar": false, "nearest_neighbours_Å": {"Pt–Al": 2.61, "Ba–Al": 3.44}, "neighbours": {"Ba": "18 Al (8 at 3.44, 8 at 3.49 and 2 at 3.69 Å) and 4 Pt at 3.85 Å", "Pt": "10 Al (4 at 2.61, 4 at 2.70 and 2 at 2.84 Å) and 2 Ba at 3.85 Å", "Al1": "4 Pt at 2.84 Å, 8 Al at 2.90 Å and 2 Ba at 3.69 Å", "Al2": "2 Pt at 2.61 and 2.70 Å, 8 Al at 2.65 to 3.00 Å and 2 Ba at 3.44 and 3.49 Å"}, "lowest_mixture_of_other_formulas": [{"formula": "Pt8Al21", "space_group": "I4_1/a", "share_of_atoms": 0.483, "formation_energy_eV_per_atom": -0.809, "structure_is_from": "the Materials Project"}, {"formula": "BaAl4", "space_group": "I4/mmm", "share_of_atoms": 0.417, "formation_energy_eV_per_atom": -0.28, "structure_is_from": "the Materials Project"}, {"formula": "PtAl2", "space_group": "Fm-3m", "share_of_atoms": 0.1, "formation_energy_eV_per_atom": -0.966, "structure_is_from": "the Materials Project"}], "energy_above_that_mixture_meV_per_atom": 57}, "notes_on_the_results": {"notes": ["Another structure of this formula, one built by analogy in space group P6/mmm, lies 19 meV per atom above the crystal.", "No moments survive from a start with parallel spins."]}, "run_times": {"relaxation_and_ground_state": ["The learned potential PET-MAD, first guess at the structure, which DFT may not use (24 atoms): 14 s on 4 vCPUs (AMD EPYC).", "r²SCAN single point, 2 runs (24 atoms): 16 s (96 k-points, light settings) and 28 s (32 k-points, spin-polarised) on 4 vCPUs (AMD EPYC).", "r²SCAN single point, 2 runs (24 atoms): 9 s (96 k-points, spin-polarised, light settings) and 10 s (256 k-points) on 16 vCPUs (AMD EPYC).", "r²SCAN relaxation (24 atoms, 96 k-points, 5 steps): 12 s on 16 vCPUs (AMD EPYC).", "r²SCAN single point with band energies (24 atoms, 108 k-points, bands at 72 k-points): 14 s on 16 vCPUs (AMD EPYC).", "r²SCAN single point with density of states (24 atoms, 45 k-points, 360-point k-mesh for the density of states): 12 s on 16 vCPUs (AMD EPYC).", "r²SCAN+SOC single point with density of states (24 atoms, 45 k-points, 360-point k-mesh for the density of states): 29 s on 16 vCPUs (AMD EPYC).", "Together these used 27 vCPU-minutes."]}}